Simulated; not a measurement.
{"formula": "HfNiAl4", "space_group": "Cmcm", "property": "plasma frequency and Fermi velocity", "method": {"name": "r²SCAN", "program": "The DFT code and BoltzTraP2 26.3.1", "known_error": "In our tests on 28 metals, its plasma frequencies missed the measured ones by 13% in the median and were mostly too high, most of all in the magnets Fe and FeSn, at 1.7 and 2.6 times the measured."}, "notes": ["BoltzTraP2 interpolated the bands from 1265 irreducible k-points. The sums over the Fermi surface are at 300 K, without spin–orbit coupling. The plasma frequency is Drude's, unscreened. All electrons are taken to have one mean free path λ, which isn't calculated. Correlations that make electrons heavier are left out."], "values": {"plasma_frequency_eV": 3.33, "rms_fermi_velocity_1e5_m_per_s": 4.76, "resistivity_times_mean_free_path_1e-16_ohm_m2": 23.2, "lowest_plasma_frequency_eV": 3.23, "highest_plasma_frequency_eV": 3.4, "resistivity_times_mean_free_path_along_best_axis_1e-16_ohm_m2": 21.9, "resistivity_times_mean_free_path_along_worst_axis_1e-16_ohm_m2": 25.4}, "structure": {"cell": {"a": 3.924, "b": 14.728, "c": 6.485}, "sites": [["Hf", "4c", 0, 0.381, 0.25], ["Ni", "4c", 0, 0.7287, 0.25], ["Al", "4a", 0, 0, 0], ["Al", "4c", 0, 0.5727, 0.25], ["Al", "8f", 0, 0.1856, 0.0509]], "relaxed_in": "r²SCAN", "starting_structure": "a calculated one from the Alexandria database"}, "ground_state": {"method": "r²SCAN", "program": "dft", "energy_above_hull_meV_per_atom": 93, "magnetic_order": "none"}, "notes_on_the_results": {"notes": ["The plasma frequency is 3.40 eV along c, 3.35 along a and 3.23 along b, with a root mean square of 3.33. On their own k-mesh, these sums have 0.29 states per eV and atom at the Fermi level.", "The resistivity times λ is 21.9 × 10⁻¹⁶ Ω m² along b, 22.7 along c and 25.4 along a, with a harmonic mean of 23.2."]}, "run_times": {"this_property": ["r²SCAN single point with band energies, 7 runs (12 atoms, 240 k-points): from 8 s (bands at 201 k-points) to 22 s (bands at 1,265 k-points) on 16 vCPUs, summing to 83 s.", "BoltzTraP2, band interpolation and Boltzmann transport, 4 runs (12 atoms): from 4 s (6 bands, 83 irreducible k-points) to 10 s (7 bands, 1,265 irreducible k-points) on 4 vCPUs (AMD EPYC), summing to 24 s.", "Together these used 24 vCPU-minutes."]}}